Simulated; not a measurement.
{"formula": "CsPbI2F", "space_group": "P4/mmm", "property": "effective masses", "method": {"name": "r²SCAN+rVV10 without spin–orbit coupling or phonons, as the bare bands' conductivity masses, averaged over each edge's carriers at 300 K", "program": "The DFT code and BoltzTraP2 26.3.1", "known_error": "In our tests on two lead chalcogenides, of whose gaps spin–orbit coupling takes much, masses without it were about four times the measured ones or more."}, "notes": ["A carrier's mass is the harmonic mean over directions.", "The distance to the next band is the least at one k-point, among the states within 0.1 eV of the edge.", "The remaining notes are on the crystal's structure and ground state.", "Without spin–orbit coupling, the gap in r²SCAN+rVV10 of a compound of Pb, Bi or Po can be far wider than the real one, as it is in PbTe and Bi₂Te₃.", "With spin–orbit coupling a gap in r²SCAN+rVV10 is usually too narrow, so it needn't be nearer the real one than the gap without."], "caution": "Some of these results are doubtful; see the notes after them.", "values": {"electron_mass_mₑ": 0.23, "electron_masses_by_direction_mₑ": {"in the ab plane": 0.16, "along c": 3.0}, "electron_density_of_states_mass_mₑ": 0.93, "effective_density_of_conduction_states_at_300_K_per_cm3": 2.2e+19, "conduction_bottom_at": "A", "distance_to_the_next_conduction_band_eV": 0.0, "hole_mass_mₑ": 0.21, "hole_masses_by_direction_mₑ": {"in the ab plane": 0.16, "along c": 0.48}, "hole_density_of_states_mass_mₑ": 0.22, "effective_density_of_valence_states_at_300_K_per_cm3": 2.6e+18, "valence_top_at": "A", "distance_to_the_next_valence_band_eV": 1.41}, "structure": {"cell": {"a": 6.443, "c": 4.7}, "sites": [["Cs", "1a", 0, 0, 0], ["Pb", "1d", 0.5, 0.5, 0.5], ["I", "2e", 0, 0.5, 0.5], ["F", "1c", 0.5, 0.5, 0]], "relaxed_in": "r²SCAN+rVV10", "starting_structure": "a calculated one from the Alexandria database"}, "ground_state": {"method": "r²SCAN+rVV10", "program": "dft", "energy_above_hull_meV_per_atom": 82, "magnetic_order": "none"}, "notes_on_the_results": {"notes": ["Spin–orbit coupling, which is left out, takes much of HSE06's gap, so the real masses may be far from these, and even several times lighter.", "Two bands meet at the conduction bottom, to within 5 meV."]}, "run_times": {"this_property": ["r²SCAN+rVV10 single point with band energies, 3 runs (5 atoms, 48 k-points): from 6 s (bands at 1 k-point) to 15 s (bands at 143 k-points) on 4 vCPUs (Intel Xeon), summing to 35 s.", "r²SCAN+rVV10 single point with band energies, 4 runs (5 atoms, 48 k-points): from 6 s (bands at 247 k-points) to 9 s (bands at 251 k-points) on 16 vCPUs (Intel Xeon), summing to 30 s.", "BoltzTraP2, band interpolation and Boltzmann transport (5 atoms, 3 bands, 655 irreducible k-points): 18 s on 4 vCPUs (AMD EPYC).", "Together these used 12 vCPU-minutes."]}}